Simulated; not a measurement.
{"property": "XPS core-level shifts at a defect", "host": "wurtzite ZnO", "formula": "ZnO", "space_group": "P6_3mc", "defect": "Mg on a site of Zn next to an interstitial Li", "symbol": "Mg_Zn–Li_i(+1)", "charge": 1, "series": ["Core-level shifts of Li in wurtzite ZnO", "Core-level shifts of Mg in wurtzite ZnO", "Core-level shifts of the host's atoms around a guest on a site of Zn next to an interstitial Li in wurtzite ZnO"], "method": "Every value is calculated by DFT, and not measured, in the plane-wave PAW program VASP 6.6.1. The cell has 140 sites, on a lattice from r²SCAN in our DFT code, with one mean-value k-point, a cutoff of 410 eV, a finer grid for the density than usual and the PAW files Li_GW, Mg_GW, O and Zn. The start is the lowest state of this charge in an earlier search of many sites, shapes and spins, in r²SCAN and HSE06. Its relaxation is in the meta-GGA r²SCAN, as a closed shell. That state's bonds, charges and core levels are used to choose at most three atoms, within 5.5 Å of the defect. On that structure, r²SCAN, the screened hybrid HSE06 and the GGA PBEsol give each one's binding energy as the difference of two total energies (ΔSCF), without and with a whole core hole. Its electron leaves the cell, the valence electrons relax, and the atoms and the other core electrons are held. The hole has no spin, and there is no spin–orbit coupling. Such an energy holds a constant of the PAW file, so only its shift is given, from a reference in the same supercell. Our own code aligns each cell with the perfect one by its far atoms' core levels, and takes out the potential of a charged defect's images, as Kumagai and Oba's point charges (Phys. Rev. B 89, 195205) in the crystal's calculated static permittivity. Bader charges are from critic2, with the smooth valence density summed in the whole density's basins, so they can differ from all-electron ones. The warm-ups start from neutral atoms' density, which in a charged cell draws a harmless warning from VASP's mixer (BRMIX).", "definitions": "A positive shift is to a higher binding energy. It's that between two peaks of one sample, with one Fermi level, in the limit of few defects. A defect that moves the Fermi level also moves all the peaks together, which isn't counted. A charged defect's own potential is counted, with no screening by free carriers or by a nearby defect of the other sign. The initial-state part is from the Kohn–Sham core level in the ground state, and the screening part is the rest, which is negative where the electrons screen the hole better than at the reference. The final state is the one that an SCF with a closed shell reached, and there are no satellites, widths or intensities. Few atoms lie beside a dilute defect, so a shift doesn't show that its peak could be seen. A small v is a vacancy.", "lab_check": "This method missed its lab check, whose mark was a mean miss of 25%. On 36 shifts of a host's atom with one or two known bonds changed, r²SCAN's mean miss was 0.63 eV, or 56% of the measured shifts' mean size (59% in HSE06 and 52% in PBEsol). Of the 34 that were measured at 0.3 eV or more, it gave 33 the right sign and 1 almost no shift, but it gave the smaller shift of Si–H in silicon the wrong sign. All are lines of O, C, Si, Ge or As, so no metal's line was checked, and none was measured at a lone defect in a bulk crystal. They are of the same bond at a surface, at an interface or in a film, where its strain, screening and charge differ. Our shift was too large in 13 of the 14 where our defect was charged (mostly O–H), and too small in 15 of the 22 where it was neutral. On 6 shifts between two forms of a guest, mostly in heavily doped or implanted samples, r²SCAN's mean miss was 2.55 eV (89%), with every sign right. Most of that miss is from two shifts in SiO₂ between forms of opposite charge, which it made about 2.5 times too large.", "known_error": "In our tests in r²SCAN, a cell about twice as large moved 35 shifts at 16 charged defects by a mean 0.02 eV (1.5% of their mean size) and at most 0.08, and 12 shifts at 6 neutral ones by a mean 0.04 eV (6%) and at most 0.15, at a deep defect in silicon. A cutoff of 600 eV with harder PAW files for the light elements moved 20 shifts by a mean 0.01 eV (0.7%). Like atoms' core levels in the perfect cells differ by up to 0.04 eV, and mostly by under 0.01, so a shift of under 0.1 eV means little. Searching 61 defects again, with three times the random moves, found a lower state at 7 of their 183 stable charges (4%).", "notes": ["In our test on one pair of gas molecules, the frozen core of this PAW file for Mg made the Mg 2p shift 13% larger than all-electron ΔSCF's in PySCF."], "lines": [{"line": "Li 1s", "atom": "Li1", "which": "the defect's own Li", "neighbours_in_r²SCAN": "3 O at 1.92 to 1.93 Å and 6 Zn at 2.39 to 2.48 Å", "Bader_charge_in_r²SCAN_e": 0.84, "against": "the line of Li_Zn(-1) in the same crystal", "shift_eV": {"r²SCAN": 2.65, "HSE06": 2.71, "PBEsol": 2.37}, "agreement_between_methods": "The three methods agree on the sign. They span 0.34 eV, or 13% of their mean size.", "parts_in_r²SCAN_eV": {"initial_state": 3.03, "screening": -0.38}, "alignment_and_images_included_in_r²SCAN_eV": 0.79, "reference_sites_in_r²SCAN": [{"neighbours": "4 O at 1.97 to 1.98 Å", "Bader_charge_e": 0.86}]}, {"line": "Mg 2p", "atom": "Mg2", "which": "the defect's own Mg", "neighbours_in_r²SCAN": "4 O at 1.96 to 2.00 Å", "Bader_charge_in_r²SCAN_e": 1.66, "against": "the line of Mg_Zn(0) in the same crystal", "shift_eV": {"r²SCAN": 0.53, "HSE06": 0.55, "PBEsol": 0.51}, "agreement_between_methods": "The three methods agree on the sign. They span 0.04 eV, or 8% of their mean size.", "parts_in_r²SCAN_eV": {"initial_state": 0.51, "screening": 0.02}, "alignment_and_images_included_in_r²SCAN_eV": 0.36, "reference_sites_in_r²SCAN": [{"neighbours": "4 O at 1.95 to 1.96 Å", "Bader_charge_e": 1.66}]}, {"line": "O 1s", "atom": "O5", "which": "the O whose bonds the defect changes most, or one of several such, which is on or near a site of its own, 1.9 Å from the nearest part of the defect", "neighbours_in_r²SCAN": "1 Li at 1.93 Å, 1 Mg at 2.00 Å and 3 Zn at 2.03 to 2.06 Å", "Bader_charge_in_r²SCAN_e": -1.4, "against": "the line of O in the perfect crystal", "shift_eV": {"r²SCAN": 0.55, "HSE06": 0.58, "PBEsol": 0.48}, "agreement_between_methods": "The three methods agree on the sign. They span 0.10 eV, or 19% of their mean size.", "parts_in_r²SCAN_eV": {"initial_state": 0.39, "screening": 0.16}, "alignment_and_images_included_in_r²SCAN_eV": 0.38, "reference_sites_in_r²SCAN": [{"neighbours": "4 Zn at 1.97 to 1.98 Å", "Bader_charge_e": -1.27}]}], "structure_in_r²SCAN": {"shape": "One Li lies between the sites, with 3 O at 1.92 to 1.93 Å and 6 Zn at 2.39 to 2.48 Å. One Mg lies on a 4-fold site of Zn, with 4 O at 1.96 to 2.00 Å. Those two atoms are 3.92 Å apart.", "largest_force_eV_per_Å": 0.03, "triplet_above_the_closed_shell_at_this_structure_and_k_point_eV": 2.07, "nearest_and_most_shifted_atoms": {"columns": "atom, x, y and z (Å from the defect's middle), Bader charge (e), and initial-state shift (eV; Li 1s, Mg 2p, O 1s and Zn 2p) from its own site in the perfect crystal, or for one of the defect's own atoms from its reference", "rows": ["Li1 1.593 0.916 -0.686 +0.84 +3.03", "Mg2 -1.593 -0.916 0.686 +1.66 +0.51", "O3 1.601 2.697 0.041 -1.32 +0.59", "O4 3.140 0.030 0.039 -1.32 +0.60", "O5 0.049 0.027 0.046 -1.40 +0.39", "O6 -3.227 -0.020 0.096 -1.35 +0.09", "O7 -1.626 -2.780 0.093 -1.35 +0.09", "O8 -1.620 -0.922 2.648 -1.35 +0.11", "Zn9 -0.138 -0.079 -2.003 +1.24 +0.83", "Zn10 1.605 2.932 -2.000 +1.25 +0.78", "Zn11 3.345 -0.084 -2.001 +1.25 +0.78", "Zn12 1.602 -1.049 0.798 +1.25 +0.74", "Zn13 -0.102 1.910 0.808 +1.25 +0.74", "Zn14 3.306 1.905 0.804 +1.25 +0.69", "O15 1.601 -0.901 -2.472 -1.28 +0.53", "O16 0.020 1.838 -2.477 -1.28 +0.52"]}, "references": {"Li_Zn(-1)": "One Li lies on a 4-fold site of Zn, with 4 O at 1.97 to 1.98 Å.", "Mg_Zn(0)": "One Mg lies on a 4-fold site of Zn, with 4 O at 1.95 to 1.96 Å."}, "primitive_cell_Å": ["3.2354 0.0000 0.0000", "-1.6177 2.8020 0.0000", "0.0000 0.0000 5.2115"], "supercell_matrix": [[2, 4, -1], [1, -3, -1], [-4, -3, -1]], "nearest_image_Å": 12.4}, "run_times": ["r²SCAN relaxation in VASP, with core levels and a triplet's single point, 3 runs (140 to 141 atoms): 430 to 1,593 s each on 16 vCPUs (AMD EPYC).", "r²SCAN relaxation of the perfect cell in VASP, with core levels (140 atoms): 606 s on 16 vCPUs (AMD EPYC).", "r²SCAN single point in VASP, and its Bader charges in critic2, 4 runs (140 to 141 atoms): 352 to 525 s each on 16 vCPUs (AMD EPYC).", "r²SCAN single points without a core hole and with each, in VASP, from a semilocal warm-up, 4 runs (140 to 141 atoms): 457 to 1,777 s each on 16 vCPUs (AMD EPYC, Intel Xeon).", "HSE06 single point without a core hole, in VASP, from a semilocal warm-up, 4 runs (140 to 141 atoms): 999 to 2,684 s each on 16 vCPUs (AMD EPYC, Intel Xeon).", "HSE06 single point with a core hole, in VASP, from a semilocal warm-up, 6 runs (140 to 141 atoms): 1,670 to 2,183 s each on 16 vCPUs (AMD EPYC, Intel Xeon).", "PBEsol single points without a core hole and with each, in VASP, from a semilocal warm-up, 4 runs (140 to 141 atoms): 322 to 587 s each on 16 vCPUs (AMD EPYC).", "PBEsol single point without a core hole, in VASP, from a semilocal warm-up (140 atoms): 241 s on 16 vCPUs (AMD EPYC)."]}